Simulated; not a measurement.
{"material": "amorphous SiO₂/largely crystalline HfO₂ with an oxide layer of 75% Mg and 25% Ba", "family": "dipole layers between amorphous silica and largely crystalline hafnia", "design": {"dopant": "Mg", "codopant": "Ba", "share": 25}, "added_cations_1e14_per_cm2": {"Ba": 1.81, "Mg": 5.44}, "method": "Learned potentials made this structure. NEP89 quenched the two films, and PET-MAD relaxed them, and then, with every mass set to 25 u, melted the middle of the stack at 5000 K, held it at 3200 K for 4.5 ps, cooled it to 1400 K in 9 ps and then to 100 K, and relaxed it. r²SCAN at 500 eV (PAW, Γ point, dipole correction) then relaxed it for up to 12 steps, towards 0.12 eV/Å. Atoms tagged 0 stayed where the potentials put them, and those tagged 2 moved as one body. The undoped stacks' and crystalline oxides' values were calculated beforehand in the DFT code, with the same PAW files. A threshold shift is the vacuum step of a blank, which is the same stack with a layer of HfO₂, less this stack's.", "check_against_measurements": "This method missed its check: for six elements, differences between mean shifts were 0.32 V off, where 0.25 was allowed and predicting no change gives 0.44. That supports a large change's direction, and not its size. The other quantities are unchecked. No measured shift was compared for Ba.", "limits": "There is no silicon channel, gate metal or fixed charge, and the layer was put at the interface by hand. The potentials have no explicit long-range electrostatics. PET-MAD's energies favour large dipoles more than r²SCAN's do, so it probably exaggerates differences between layers. The slab's free faces can set its gap. The melt's height is fixed by an assumed volume for each oxide, which the added thickness mostly repeats.", "note": "This is one small glass. Its step scatters from glass to glass by 0.6 to 1.2 V, depending on the layer, so only the mean of many is a prediction. A state's shares are as the DFT code divides it among the atoms, and another division would give other shares.", "zero_of_the_shifts": "The blank only adds HfO₂ to HfO₂, which should shift nothing, yet its vacuum step lies 0.26 ± 0.05 V from that of the stack with no layer, for an unknown cause. So the zero of these shifts is unsure by about that much, and those from the blank were mostly more negative than the measured ones.", "threshold_shift_of_all_cells_V": {"mean": -0.705, "standard_error": 0.079, "cells": 128, "mean_from_the_stack_with_no_layer": -0.441}, "r2SCAN": {"vacuum_step_hafnia_less_silica_eV": -1.259, "slab_gap_eV": 4.057, "highest_filled_state_shares": {"Si": 0.04, "O": 0.95, "Hf": 0.0, "Mg": 0.01, "Ba": 0.01}, "lowest_empty_state_shares": {"Si": 0.0, "O": 0.42, "Hf": 0.57, "Mg": 0.01, "Ba": 0.0}, "threshold_shift_V": -0.883, "largest_force_left_eV_per_angstrom": 0.075, "dopants": {"Ba": {"effective_coordination_number": 5.6, "oxygen_bond_angstrom": 2.726, "share_of_its_oxygens_on_Si": 0.75, "share_of_its_oxygens_on_Hf": 0.33}, "Mg": {"effective_coordination_number": 4.11, "oxygen_bond_angstrom": 2.024, "share_of_its_oxygens_on_Si": 0.69, "share_of_its_oxygens_on_Hf": 0.42}}, "Si_O_Si_bridges": 38, "oxygens_on_one_Si": 19, "O_O_bonds": 0}, "structure_from_the_learned_potentials": {"cell_angstrom": [10.5, 10.5, 29.0], "elements": "Si Si O O O Si O Si Si O O Si O O Si O O O O O O Si O O Si Si Si Si O O O Si O O O O Si O Si O O O O O Si O O O Si O O Si O Si O O Si O O O Si O Si O O O O O Si O Si O Hf O Hf O O O O O O O O O Hf Hf Hf Hf O O O O O O O Hf Hf Hf O O O O O Hf Hf O O O O Hf O Hf O O O Hf O Hf Hf O Hf O O Hf O O O O Hf Hf Hf O Hf O O O O O Hf O Hf O O O O O O Mg O O Ba O O Mg Mg Mg Mg O Ba Mg", "tags": "1101001110111000010010110100001001100010000000110111110001011111001110111111111111212121212221121122212222212222121221221212122121211121211112221111111111111111", "positions_angstrom": [[9.926, 5.556, 12.378], [5.638, 7.473, 9.751], [6.332, 1.3, 5.45], [3.011, 9.676, 16.015], [5.314, 8.679, 8.658], [4.929, 1.329, 6.304], [4.189, 1.85, 12.048], [8.806, 5.188, 10.125], [2.232, 9.677, 10.934], [9.841, 3.925, 7.178], [9.464, 6.405, 9.392], [7.557, 3.443, 15.076], [8.758, 8.893, 11.654], [1.359, 10.039, 5.697], [8.41, 9.022, 7.645], [3.289, 8.158, 5.877], [5.456, 6.79, 6.674], [10.252, 4.503, 11.037], [3.045, 9.826, 7.89], [9.927, 9.384, 7.216], [4.401, 6.536, 10.265], [8.284, 3.799, 7.639], [1.993, 3.222, 11.479], [6.872, 4.392, 13.986], [10.483, 0.13, 6.342], [0.948, 8.096, 13.256], [7.74, 1.018, 6.225], [6.879, 6.454, 7.368], [4.402, 2.863, 6.384], [0.426, 1.409, 7.212], [1.19, 8.995, 9.994], [3.821, 6.833, 6.656], [3.861, 0.31, 5.614], [4.933, 6.772, 14.008], [4.17, 1.503, 15.28], [8.003, 7.577, 7.04], [0.567, 2.962, 7.604], [3.082, 6.84, 8.135], [1.159, 3.928, 10.359], [7.867, 2.301, 7.211], [8.279, 9.181, 9.237], [9.19, 0.723, 5.471], [6.716, 6.516, 8.988], [3.444, 5.372, 6.03], [4.472, 10.071, 8.663], [1.948, 3.514, 7.029], [0.148, 7.03, 12.16], [3.835, 10.012, 10.285], [2.856, 9.693, 6.26], [0.058, 9.226, 13.887], [8.382, 5.635, 11.693], [3.349, 5.765, 9.288], [6.38, 8.158, 10.995], [3.092, 2.704, 14.924], [8.104, 3.951, 9.231], [0.556, 2.949, 9.222], [3.469, 4.04, 6.98], [2.304, 8.676, 12.329], [7.447, 10.14, 7.007], [10.249, 4.99, 13.781], [8.259, 5.868, 16.338], [1.833, 0.633, 11.528], [4.312, 10.393, 15.309], [3.836, 4.031, 14.452], [3.98, 4.497, 8.485], [5.157, 0.792, 7.838], [1.97, 5.267, 9.945], [6.742, 0.188, 10.995], [2.635, 1.901, 12.168], [7.414, 4.981, 6.943], [7.572, 9.379, 10.732], [8.072, 1.925, 14.967], [7.699, 6.5, 19.503], [9.425, 7.83, 19.882], [7.719, 1.193, 19.446], [2.459, 7.819, 19.775], [9.378, 2.554, 19.915], [6.25, 3.376, 16.14], [2.046, 3.008, 16.074], [1.739, 7.168, 14.344], [5.647, 10.162, 16.273], [0.367, 2.415, 17.898], [2.422, 9.524, 23.541], [7.725, 7.876, 17.964], [2.42, 2.839, 22.015], [5.271, 5.228, 15.102], [5.92, 8.088, 22.021], [9.474, 9.047, 18.261], [4.17, 6.685, 21.535], [5.961, 2.59, 19.907], [9.422, 9.52, 23.546], [7.67, 9.207, 21.728], [2.42, 1.463, 23.488], [2.597, 5.31, 19.185], [0.559, 10.249, 17.683], [4.172, 0.174, 23.113], [2.33, 9.024, 17.879], [9.467, 3.832, 18.245], [2.421, 6.714, 23.491], [0.671, 9.207, 21.725], [0.674, 6.686, 21.534], [4.246, 8.12, 17.876], [0.67, 3.957, 21.723], [5.921, 2.84, 22.016], [7.672, 0.173, 23.114], [2.418, 4.272, 23.542], [7.669, 6.687, 21.535], [2.655, 0.093, 19.076], [4.17, 1.436, 21.532], [7.671, 5.423, 23.114], [0.673, 1.435, 21.53], [9.421, 2.839, 22.015], [9.494, 5.286, 19.694], [5.922, 4.268, 23.544], [7.879, 10.379, 17.692], [4.17, 5.423, 23.116], [7.672, 1.435, 21.531], [4.219, 6.51, 19.229], [0.672, 5.423, 23.113], [9.421, 6.71, 23.488], [0.706, 1.164, 19.351], [4.171, 3.958, 21.727], [0.702, 7.779, 17.905], [9.421, 8.089, 22.019], [4.195, 2.783, 18.013], [4.174, 9.21, 21.724], [9.421, 1.459, 23.484], [0.524, 5.043, 17.63], [2.422, 8.09, 22.018], [4.128, 1.476, 19.472], [0.672, 0.174, 23.111], [5.784, 0.154, 19.204], [6.076, 9.064, 18.036], [5.981, 7.89, 19.838], [5.92, 9.517, 23.55], [9.453, 0.008, 19.682], [9.422, 4.27, 23.542], [2.324, 2.5, 19.881], [5.876, 3.889, 18.129], [7.686, 2.549, 17.976], [0.818, 6.321, 19.322], [5.922, 1.458, 23.483], [7.672, 3.958, 21.725], [5.918, 6.709, 23.49], [5.929, 5.344, 19.612], [2.15, 2.008, 13.734], [7.814, 5.25, 17.845], [5.106, 0.24, 11.965], [8.755, 4.296, 15.899], [6.902, 6.414, 15.735], [7.396, 7.745, 13.59], [4.758, 5.405, 17.291], [4.602, 9.767, 13.823], [2.212, 3.697, 17.9], [10.053, 8.062, 10.341], [6.957, 1.225, 16.419], [0.539, 5.861, 15.399], [9.458, 6.848, 16.027], [0.181, 1.004, 15.188], [3.538, 8.01, 13.831]]}, "structure_after_r2SCAN": {"cell_angstrom": [10.5, 10.5, 29.0], "elements": "Si Si O O O Si O Si Si O O Si O O Si O O O O O O Si O O Si Si Si Si O O O Si O O O O Si O Si O O O O O Si O O O Si O O Si O Si O O Si O O O Si O Si O O O O O Si O Si O Hf O Hf O O O O O O O O O Hf Hf Hf Hf O O O O O O O Hf Hf Hf O O O O O Hf Hf O O O O Hf O Hf O O O Hf O Hf Hf O Hf O O Hf O O O O Hf Hf Hf O Hf O O O O O Hf O Hf O O O O O O Mg O O Ba O O Mg Mg Mg Mg O Ba Mg", "tags": "1101001110111000010010110100001001100010000000110111110001011111001110111111111111212121212221121122212222212222121221221212122121211121211112221111111111111111", "positions_angstrom": [[9.99, 5.532, 12.345], [5.66, 7.491, 9.756], [6.332, 1.3, 5.45], [3.406, 9.305, 15.674], [5.314, 8.679, 8.658], [4.929, 1.329, 6.304], [4.24, 1.82, 11.745], [8.823, 5.178, 10.122], [2.272, 9.612, 10.891], [9.841, 3.925, 7.178], [9.461, 6.389, 9.365], [7.785, 3.132, 14.77], [8.815, 8.884, 11.648], [1.359, 10.039, 5.697], [8.41, 9.022, 7.645], [3.289, 8.158, 5.877], [5.456, 6.79, 6.674], [10.269, 4.496, 10.995], [3.045, 9.826, 7.89], [9.927, 9.384, 7.216], [4.416, 6.556, 10.268], [8.284, 3.799, 7.639], [1.952, 3.177, 11.504], [7.048, 4.055, 13.7], [10.483, 0.13, 6.342], [1.066, 7.985, 13.226], [7.74, 1.018, 6.225], [6.879, 6.454, 7.368], [4.402, 2.863, 6.384], [0.426, 1.409, 7.212], [1.242, 8.891, 9.971], [3.821, 6.833, 6.656], [3.861, 0.31, 5.614], [5.08, 6.615, 13.96], [4.526, 1.227, 15.039], [8.003, 7.577, 7.04], [0.567, 2.962, 7.604], [3.082, 6.84, 8.135], [1.179, 3.912, 10.354], [7.867, 2.301, 7.211], [8.279, 9.181, 9.237], [9.19, 0.723, 5.471], [6.716, 6.516, 8.988], [3.444, 5.372, 6.03], [4.472, 10.071, 8.663], [1.948, 3.514, 7.029], [0.225, 6.997, 12.116], [3.866, 9.963, 10.266], [2.856, 9.693, 6.26], [0.154, 9.049, 13.939], [8.437, 5.646, 11.697], [3.369, 5.772, 9.293], [6.412, 8.193, 10.988], [3.413, 2.42, 14.764], [8.104, 3.951, 9.231], [0.556, 2.949, 9.222], [3.469, 4.04, 6.98], [2.372, 8.661, 12.314], [7.447, 10.14, 7.007], [10.458, 4.913, 13.681], [8.574, 5.53, 16.05], [1.839, 0.59, 11.4], [4.674, 10.125, 15.041], [4.091, 3.78, 14.289], [3.98, 4.497, 8.485], [5.157, 0.792, 7.838], [2.007, 5.25, 9.973], [6.858, 0.234, 10.957], [2.705, 1.832, 12.008], [7.414, 4.981, 6.943], [7.628, 9.39, 10.73], [8.303, 1.616, 14.64], [8.065, 6.15, 19.214], [9.851, 7.462, 19.545], [8.129, 0.83, 19.149], [2.838, 7.492, 19.484], [9.75, 2.197, 19.632], [6.553, 3.064, 15.901], [2.422, 2.637, 15.967], [1.923, 7.029, 14.229], [6.024, 9.832, 15.961], [0.643, 2.017, 17.604], [2.816, 9.153, 23.246], [8.055, 7.544, 17.708], [2.813, 2.469, 21.72], [5.547, 4.99, 14.862], [6.313, 7.718, 21.726], [9.864, 8.65, 17.898], [4.564, 6.315, 21.24], [6.363, 2.242, 19.619], [9.815, 9.149, 23.251], [8.063, 8.837, 21.433], [2.813, 1.093, 23.193], [2.966, 4.981, 18.952], [0.96, 9.877, 17.4], [4.566, -0.196, 22.818], [2.721, 8.675, 17.576], [9.816, 3.487, 17.971], [2.814, 6.343, 23.196], [1.064, 8.836, 21.43], [1.067, 6.316, 21.239], [4.632, 7.791, 17.581], [1.064, 3.586, 21.428], [6.314, 2.47, 21.72], [8.065, -0.198, 22.819], [2.811, 3.902, 23.247], [8.062, 6.317, 21.24], [3.067, -0.244, 18.746], [4.563, 1.066, 21.236], [8.064, 5.053, 22.819], [1.066, 1.065, 21.235], [9.814, 2.469, 21.72], [9.846, 4.928, 19.414], [6.315, 3.898, 23.249], [8.267, 10.031, 17.36], [4.563, 5.053, 22.821], [8.065, 1.065, 21.236], [4.601, 6.174, 18.943], [1.065, 5.052, 22.818], [9.814, 6.34, 23.193], [1.08, 0.787, 19.041], [4.564, 3.587, 21.432], [1.145, 7.393, 17.566], [9.814, 7.719, 21.724], [4.581, 2.458, 17.762], [4.567, 8.839, 21.429], [9.814, 1.089, 23.189], [0.896, 4.677, 17.368], [2.815, 7.719, 21.723], [4.518, 1.127, 19.186], [1.065, -0.196, 22.816], [6.176, -0.174, 18.903], [6.441, 8.727, 17.763], [6.342, 7.553, 19.556], [6.313, 9.147, 23.254], [9.834, -0.375, 19.351], [9.815, 3.9, 23.247], [2.691, 2.148, 19.574], [6.25, 3.556, 17.878], [8.061, 2.199, 17.682], [1.183, 5.985, 19.04], [6.315, 1.087, 23.188], [8.065, 3.587, 21.43], [6.311, 6.338, 23.195], [6.306, 5.006, 19.361], [2.407, 1.771, 13.615], [8.143, 4.903, 17.558], [5.2, 0.224, 11.845], [9.018, 3.97, 15.576], [7.249, 6.109, 15.411], [7.421, 7.956, 13.626], [5.11, 5.106, 17.063], [4.932, 9.565, 13.534], [2.62, 3.359, 17.734], [10.078, 8.02, 10.329], [7.309, 0.917, 16.162], [0.866, 5.682, 15.298], [9.763, 6.567, 15.969], [0.406, 0.867, 15.035], [3.689, 7.879, 13.754]]}, "run_times": ["melt and quench of 2 cells with the learned potential PET-MAD, 64 runs (160 atoms): 1,922 to 4,741 s each on 4 vCPUs (AMD EPYC, Intel Xeon).", "r²SCAN relaxation, 128 runs (160 atoms): 96 to 1,049 s each on 16 vCPUs (AMD EPYC, Intel Xeon).", "HSE06 single point, 4 runs (160 atoms): 416 to 700 s each on 16 vCPUs (AMD EPYC, Intel Xeon)."]}